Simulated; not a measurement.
{"formula": "FeCo2Al4", "space_group": "I4/mmm", "property": "electric field gradients and quadrupole couplings", "method": {"name": "r²SCAN", "program": "dft", "known_error": "In our tests on 74 crystals, none a known magnet or with a U, 83 quadrupole couplings lay typically 10% from the measured ones, but small ones can be far off, and in four salts with nearly degenerate d orbitals Fe's Mössbauer splittings were mostly 1.6 to 3 times too large."}, "notes": ["The gradients are for atoms at rest. Vzz is the tensor's principal value of largest size. A coupling is the size of eQVzz/h, for the isotope's tabulated quadrupole moment Q (Stone, IAEA, INDC(NDS)-0833, 2021).", "The gradients are those of the magnetic state, whose order, uneven filling of the orbitals or slight distortion can give a site a gradient or an asymmetry that the structure's symmetry forbids. Where it makes a site's atoms differ, the largest is given. An NQR line leaves out the hyperfine field of that order, which would split it.", "The remaining notes are on the crystal's structure and ground state.", "r²SCAN puts the magnetic metals Cr, Fe and Co too low in energy beside many of their compounds, so one that has been made can seem unstable, most of all where that element is among its competing phases.", "r²SCAN can give a metal moments that are too large, or that the real one lacks, and can choose the wrong order."], "caution": "Some of these results are doubtful; see the notes after them.", "values": {"sites": {"Fe": {"Vzz_1e21_V_per_m2": -1.85, "asymmetry": 0.0}, "Co": {"Vzz_1e21_V_per_m2": 2.32, "asymmetry": 0.44, "isotope": "59Co", "quadrupole_coupling_size_MHz": 23.6, "highest_NQR_line_MHz": 4.95}, "Al": {"Vzz_1e21_V_per_m2": 2.97, "asymmetry": 0.38, "Vzz_axis": "at 68° to its shortest bond (to Co)", "isotope": "27Al", "quadrupole_coupling_size_MHz": 10.5, "highest_NQR_line_MHz": 3.07}}}, "structure": {"cell": {"a": 5.644, "c": 5.737}, "sites": [["Fe", "2a", 0, 0, 0], ["Co", "4c", 0, 0.5, 0], ["Al", "8f", 0.25, 0.25, 0.25]], "relaxed_in": "r²SCAN", "starting_structure": "a calculated one from the Alexandria database"}, "ground_state": {"method": "r²SCAN", "program": "dft", "energy_above_hull_meV_per_atom": 90, "magnetic_order": "ferrimagnetic"}, "notes_on_the_results": {"notes": ["By Löwdin's projections, Al's p orbital along the axis of Vzz holds 0.68 electrons, and the two across it 0.81 each on average. These counts move charge from anions to cations, so they compare only between sites with like neighbours, and to about 0.03 electron. In our tests an imbalance of under 0.2 electron followed the gradient poorly.", "At Fe and Co, a coarser mesh of k-points may change the gradient by up to a quarter, or by 0.04 × 10²¹ V/m² where it is small."]}, "run_times": {"this_property": ["r²SCAN single point with electric field gradients, 2 runs (7 atoms, spin-polarised): 33 s (13×13×13 k-mesh) and 41 s (17×17×17 k-mesh) on 16 vCPUs (AMD EPYC).", "r²SCAN single point (7 atoms, 10×10×10 k-mesh, spin-polarised): 47 s on 4 vCPUs (AMD EPYC).", "Together these used 23 vCPU-minutes."]}}